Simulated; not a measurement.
{"formula": "Pd3B", "space_group": "P6_322", "property": "surface energy and work function", "of": {"face": "(1 0 -1 0)", "terminations": ["2 Pd, with Pd2B at 1.42 Å beneath it as cut", "Pd2B, with Pd2B at 1.52 Å beneath it as cut"]}, "method": {"name": "r²SCAN on a slab", "program": "dft", "known_error": "In our r²SCAN tests, work functions were 0.2 eV too low on average and up to 0.7 (37 faces of 16 crystals), and five elements' mean surface energies within 21% of measurement; compounds' are untested."}, "notes": ["The surface stress is rough: in our test on one face of a metal, it went from 0.8 to 1.9 N/m with the mesh and the thickness.", "The cut breaks 49.4 Pd–Pd (2.81 to 2.96 Å) and 8.2 Pd–B (2.09 Å) bonds per nm², for the two new faces together.", "The slab's two sides differ, so its energy and stress are their means, and any pair of numbers is in the order of the terminations.", "The slab is bare and stoichiometric. A learned potential (PET-OMat) chose its cut and starting positions, from which r²SCAN relaxed it, with its middle held. A reconstruction may have been missed, and no other thickness was tried."], "structure": {"cell": {"a": 5.043, "c": 4.821}, "sites": [["Pd", "6g", 0.3221, 0, 0], ["B", "2c", "1/3", "2/3", 0.25]], "relaxed_in": "r²SCAN", "starting_structure": "a calculated one from the Alexandria database", "slab": {"atoms": 24, "thickness_A": 13.1, "surface_cell": {"a": 4.82, "b": 5.04, "gamma": 90.0}}}, "values": {"mean_surface_energy_J_per_m2": 1.7, "work_function_eV": [4.55, 4.81], "mean_tensile_surface_stress_averaged_over_directions_N_per_m": 1.2, "outer_atoms_move_out_from_slab_middle_A": [{"Pd": -0.13}, {"B": -0.09, "Pd": -0.05}]}, "ground_state": {"method": "r²SCAN", "program": "dft", "energy_above_hull_meV_per_atom": 14, "magnetic_order": "none"}, "notes_on_the_results": {"notes": ["Another cut of this face gives 1.7 J/m².", "The remaining notes are on the crystal's structure and ground state.", "The crystal lies 14 meV per atom above another structure of this formula, a measured one (COD 1511295) in space group Pnma."]}, "run_times": {"this_property": ["The learned potential PET-OMat, first guess at the structure, which DFT may not use (8 atoms): 12 s on 4 vCPUs (AMD EPYC).", "The learned potential PET-OMat, screening and relaxations of candidate slabs, 4 runs (at most 112 atoms): from 39 s (1 face) to 4.5 min (12 faces) on 16 vCPUs, summing to 7.0 min.", "r²SCAN relaxation in a fixed cell, 6 runs (cell with vacuum): from 37 s (24 atoms, 64 k-points, 4 steps) to 99 s (64 atoms, 24 k-points, 5 steps) on 16 vCPUs, summing to 7.2 min.", "r²SCAN single point, 9 runs: from 19 s (24 atoms, 121 k-points, cell with vacuum) to 2.7 min (64 atoms, 55 k-points, cell with vacuum) on 16 vCPUs, summing to 12 min.", "r²SCAN single point, 3 runs (8 atoms): from 21 s (1,694 k-points) to 2.3 min (1,848 k-points) on 4 vCPUs (Intel Xeon), summing to 4.1 min.", "Together these used 7.3 vCPU-hours.", "These runs were for 6 cuts of its faces together."]}}